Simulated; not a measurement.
{"formula": "Sr2MnMoO6", "space_group": "P2_1/c", "property": "band gap and magnetic moments under pressure", "method": {"name": "r²SCAN+U (U = 1.7 eV on Mn and 2.7 eV on Mo), from cells of slightly less and more volume with the shape and atoms relaxed, at 0 K", "program": "dft", "known_error": "In our tests of r²SCAN on nine mostly stiff crystals without moments, the gap's dE/d ln V was on average 1.0 eV from the measured one and its dE/dP 7 meV per GPa, though a soft crystal's error per GPa can be many times that, and those tests say nothing of a magnet's slopes."}, "notes": ["The remaining notes are on the crystal's structure and ground state.", "In our tests on oxides of divalent Mn or Ni, the gap in r²SCAN with a U was mostly too narrow, by up to 1.8 eV.", "r²SCAN+U can choose the wrong magnetic order, or give one to a crystal that really has none."], "structure": {"cell": {"a": 5.662, "b": 5.676, "c": 9.788, "beta": 125.23}, "sites": [["Sr", "4e", 0.2543, 0.0281, 0.7495], ["Mn", "2a", 0, 0, 0], ["Mo", "2d", 0.5, 0, 0.5], ["O", "4e", 0.2011, 0.0128, 0.2642], ["O", "4e", 0.2655, 0.7047, 0.0321], ["O", "4e", 0.3317, 0.2317, 0.034]], "relaxed_in": "r²SCAN+U (U = 1.7 eV on Mn and 2.7 eV on Mo)", "starting_structure": "a measured one from the Crystallography Open Database"}, "values": {"gap_slope_with_pressure_meV_per_GPa": -46.4, "gap_slope_with_log_volume_eV": 6.31, "least_direct_gap_slope_with_log_volume_eV": 6.56, "log_moment_slope_with_log_volume": 0.17, "hydrostatic_bulk_modulus_GPa": 136}, "ground_state": {"method": "r²SCAN+U", "program": "dft", "energy_above_hull_meV_per_atom": 0, "band_gap_eV": 1.34, "magnetic_order": "antiferromagnetic"}, "notes_on_the_results": {"notes": ["With 2% less and more volume (steps of 0.02 in ln V), and the shape and atoms relaxed, in the same magnetic order, the pressure changes by +2.84 and −2.60 GPa, which is a bulk modulus of 136 GPa. Each 1% of volume changes a by 0.29%, b by 0.38% and c by 0.31%, and the angles too.", "The r²SCAN+U gap changes by −126 meV when squeezed and by +126 meV when stretched, so dE/d ln V is 6.31 eV and dE/dP is −46.4 meV per GPa.", "The least direct gap changes by −136 meV when squeezed and by +126 meV when stretched, so its dE/d ln V is 6.56 eV and its dE/dP is −48.3 meV per GPa.", "The integral of the spin density's size, which is 0.49 μB per atom, changes by −0.35% when squeezed and by +0.32% when stretched, so d ln m/d ln V is 0.17."]}, "run_times": {"this_property": ["r²SCAN+U relaxation in a fixed cell, 7 runs (40 atoms, 80 k-points, spin-polarised): from 41 s (1 step) to 1.8 min (4 steps) on 16 vCPUs (AMD EPYC), summing to 9.5 min.", "r²SCAN+U single point with band energies, 3 runs (40 atoms, 80 k-points, bands at 35 k-points, spin-polarised): 55 to 60 s each on 16 vCPUs (AMD EPYC), summing to 2.9 min.", "Together these used 3.3 vCPU-hours."]}}